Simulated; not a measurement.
{"formula": "CaNb2Ga4", "space_group": "I4/mmm", "property": "plasma frequency and Fermi velocity", "method": {"name": "r²SCAN", "program": "The DFT code and BoltzTraP2 26.3.1", "known_error": "In our tests on 28 metals, its plasma frequencies missed the measured ones by 13% in the median and were mostly too high, most of all in the magnets Fe and FeSn, at 1.7 and 2.6 times the measured."}, "notes": ["BoltzTraP2 interpolated the bands from 405 irreducible k-points. The sums over the Fermi surface are at 300 K, without spin–orbit coupling. The plasma frequency is Drude's, unscreened. All electrons are taken to have one mean free path λ, which isn't calculated. Correlations that make electrons heavier are left out."], "structure": {"cell": {"a": 6.816, "c": 5.498}, "sites": [["Ca", "2a", 0, 0, 0], ["Nb", "4d", 0, 0.5, 0.25], ["Ga", "8h", 0.3003, 0.3003, 0]], "relaxed_in": "r²SCAN", "starting_structure": "a calculated one from the Alexandria database"}, "values": {"plasma_frequency_eV": 4.07, "rms_fermi_velocity_1e5_m_per_s": 4.24, "resistivity_times_mean_free_path_1e-16_ohm_m2": 15.0, "lowest_plasma_frequency_eV": 3.74, "highest_plasma_frequency_eV": 4.66, "resistivity_times_mean_free_path_along_best_axis_1e-16_ohm_m2": 11.2, "resistivity_times_mean_free_path_along_worst_axis_1e-16_ohm_m2": 18.1}, "ground_state": {"method": "r²SCAN", "program": "dft", "energy_above_hull_meV_per_atom": 92, "magnetic_order": "none"}, "notes_on_the_results": {"notes": ["The plasma frequency is 3.74 eV in the ab plane and 4.66 along c, with a root mean square of 4.07. On their own k-mesh, these sums have 0.64 states per eV and atom at the Fermi level.", "The resistivity times λ is 18.1 × 10⁻¹⁶ Ω m² in the ab plane and 11.2 along c, with a harmonic mean of 15.0."]}, "run_times": {"this_property": ["r²SCAN single point with band energies, 2 runs (7 atoms, 7×7×7 k-mesh): 11 s (bands at 75 k-points) and 12 s (bands at 163 k-points) on 4 vCPUs (AMD EPYC).", "r²SCAN single point with band energies, 3 runs (7 atoms, 7×7×7 k-mesh): from 6 s (bands at 405 k-points) to 10 s (bands at 320 k-points) on 16 vCPUs (AMD EPYC), summing to 25 s.", "BoltzTraP2, band interpolation and Boltzmann transport, 3 runs (7 atoms, 6 bands): from 8 s (75 irreducible k-points) to 8 s (405 irreducible k-points) on 4 vCPUs (AMD EPYC), summing to 24 s.", "Together these used 9.8 vCPU-minutes."]}}